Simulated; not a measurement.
{"formula": "BiPdSbO6", "space_group": "P312", "property": "dielectric response", "method": {"name": "r²SCAN perturbation theory, at 0 K", "program": "dft", "known_error": "In our tests of r²SCAN on salts of Pb or Bi, without spin–orbit coupling, the static permittivity was typically 17% from the measured one and up to 68% (12 crystals), and no electronic permittivity under 10 was compared with a measurement."}, "notes": ["The indices and the reflectance, at normal incidence, hold well below the gap and above the vibrations, and the polarisability is by Clausius and Mossotti's relation. A single permittivity is a mean over directions, and the single index and the reflectance follow from the mean electronic permittivity. The principal indices are listed lowest first, and the birefringence is their spread.", "Tensors have x along a and y in the plane of a and b, and a Born tensor is that of the atom at its site's listed position, with a row for each direction of the field.", "The listed frequencies are harmonic, at Γ and transverse, with each degenerate set given once. Stability away from Γ wasn't calculated.", "The static permittivity is for a cell that keeps its shape, so it leaves out any part from a piezoelectric strain.", "The remaining notes are on the crystal's structure and ground state.", "In our tests on compounds of Rh, Ir, Pd, Pt or Au with oxygen or a halogen, the gap in r²SCAN was typically 30 to 50% narrower than HSE06's, which may itself be too wide.", "With spin–orbit coupling a gap in r²SCAN is usually too narrow, so it needn't be nearer the real one than the gap without."], "caution": "Some of these results are doubtful; see the notes after them.", "structure": {"cell": {"a": 5.238, "c": 4.995}, "sites": [["Bi", "1a", 0, 0, 0], ["Pd", "1d", "1/3", "2/3", 0.5], ["Sb", "1f", "2/3", "1/3", 0.5], ["O", "6l", -0.001, 0.364, 0.2809]], "relaxed_in": "r²SCAN", "starting_structure": "a calculated one, made by putting other elements into a structure from the Materials Project or the Crystallography Open Database and relaxing it with the learned potential PET-OMat"}, "values": {"static_permittivity": 23.2, "electronic_permittivity": 6.88, "ionic_permittivity": 16.3, "refractive_index": 2.62, "principal_refractive_indices": [2.528, 2.669, 2.669], "birefringence": 0.141, "reflectance_below_the_gap": 0.201, "electronic_polarisability_Å3_per_formula_unit": 18.8, "static_permittivity_tensor": [[19.7, 0, 0], [0, 19.7, 0], [0, 0, 30.1]], "electronic_permittivity_tensor": [[7.12, 0, 0], [0, 7.12, 0], [0, 0, 6.39]], "born_charges_e": [{"site": "Bi", "mean": 5.58, "tensor": [[4.98, 0, 0], [0, 4.98, 0], [0, 0, 6.77]]}, {"site": "Pd", "mean": 2.76, "tensor": [[3.0, 0, 0], [0, 3.0, 0], [0, 0, 2.27]]}, {"site": "Sb", "mean": 4.78, "tensor": [[5.66, 0, 0], [0, 5.66, 0], [0, 0, 3.01]]}, {"site": "O", "mean": -2.19, "tensor": [[-2.03, -0.2, 0.29], [-0.33, -2.52, -1.26], [0.3, -1.31, -2.01]]}], "infrared_active_frequencies_cm-1": [100, 109, 174, 196, 227, 286, 318, 489, 502, 532, 539, 552, 633], "permittivity_that_each_adds": [6.02, 4.84, 0.14, 0.87, 0.14, 0.94, 0.05, 0.01, 2.28, 0.79, 0.11, 0.09, 0.03], "other_optical_frequencies_cm-1": [331, 579, 648], "highest_polar_longitudinal_frequency_cm-1": 649}, "ground_state": {"method": "r²SCAN", "program": "dft", "energy_above_hull_meV_per_atom": 0, "magnetic_order": "none"}, "notes_on_the_results": {"notes": ["The k-mesh may be coarse for the vibrations. It wasn't refined further, since a small error in their forces would change the static permittivity by under 4%.", "Of the 16.3 that the ions add to the mean permittivity, 6.02 comes from the vibration at 100 cm⁻¹ (kinetic energy 55% Bi, 22% O and 20% Pd), 4.84 from that at 109 cm⁻¹ (61% Bi, 14% Pd, 13% O and 13% Sb) and 2.28 from that at 502 cm⁻¹ (76% O and 22% Pd). The polar vibrations' mean frequency, weighted by what each adds and taken over inverse squares, is 123 cm⁻¹.", "The lowest optical vibration's kinetic energy is 55% Bi, 22% O and 20% Pd, and the highest one's 100% O.", "With so narrow a gap the electronic permittivity can be far off."]}, "run_times": {"this_property": ["r²SCAN DFPT Γ-point phonons, permittivity and Born charges with their ground state (9 atoms, 150 k-points, further k-points of its own for the field's response): 29 s on 16 vCPUs (AMD EPYC)."]}}